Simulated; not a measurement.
{"formula": "RbMgCl3", "space_group": "P6_3/mmc", "property": "band gap", "method": {"name": "HSE06, without phonons or spin–orbit coupling, but for the values that name the coupling", "program": "dft"}, "values": {"band_gap_eV": 6.45, "gap_type": "direct", "valence_top_at": "Γ", "conduction_bottom_at": "Γ", "least_direct_gap_eV": 6.45, "band_gap_with_spin_orbit_eV": 6.45}, "structure": {"cell": {"a": 7.036, "c": 11.773}, "sites": [["Rb", "2a", 0, 0, 0], ["Rb", "2c", "1/3", "2/3", 0.25], ["Mg", "4f", "1/3", "2/3", 0.6184], ["Cl", "6g", 0.5, 0, 0], ["Cl", "6h", 0.8274, 0.6548, 0.25]], "relaxed_in": "r²SCAN+rVV10", "starting_structure": "a calculated one from the Materials Project"}, "ground_state": {"method": "r²SCAN+rVV10", "program": "dft", "energy_above_hull_meV_per_atom": 0, "band_gap_eV": 5.82, "magnetic_order": "none"}, "notes_on_the_results": {"notes": ["Spin–orbit coupling doesn't change the gap in r²SCAN on this structure, and so is taken not to change HSE06's."], "on_the_method": {"known_error": "In our tests on 19 halides to which it gave over 6 eV, HSE06 was 2 eV narrower than the measured gap on average."}}, "run_times": {"this_property": ["HSE06 single point with band energies (20 atoms, 18 k-points, bands at 2 k-points): 18 s on 16 vCPUs (AMD EPYC).", "r²SCAN single point, 2 runs (20 atoms): 12 s (32 k-points) and 21 s (108 k-points) on 4 vCPUs (AMD EPYC).", "r²SCAN single point with band energies (20 atoms, 32 k-points, bands at 21 k-points): 7 s on 16 vCPUs (AMD EPYC).", "r²SCAN single point with band energies (20 atoms, 32 k-points, bands at 3 k-points): 34 s on 4 vCPUs (Intel Xeon).", "r²SCAN+SOC single point with band energies (20 atoms, 32 k-points, with a search for the band edges over many further k-points): 18 s on 16 vCPUs (AMD EPYC).", "Together these used 16 vCPU-minutes.", "Of these, the runs added for a study of the band edges with spin–orbit coupling (methods run: r²SCAN, r²SCAN+SOC) used 11 vCPU-minutes.", "A calculation may also rest on runs that weren't added for it."]}}